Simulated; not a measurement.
{"formula": "CsFe2AuBr8", "space_group": "C2/m", "property": "refractive index and optical absorption", "method": {"name": "r²SCAN+U+rVV10 by independent particles, moved to HSE06's gap, without excitons, local fields, phonons or spin–orbit coupling", "program": "dft", "known_error": "We have no test on magnets, and in our tests on 54 other crystals with direct gaps over 1.2 eV, it missed the refractive index measured below the gap by 3% on average."}, "notes": ["In a magnet one shift for all transitions is crude, and those within an ion's own shell, which colour many such crystals, are missing. If p, d or f levels of Au form a band edge, spin–orbit coupling mixes them, which can brighten a weak or forbidden transition, though not one that parity forbids, and can shrink the spread between polarisations.", "The onsets share the error of HSE06's gap. In our tests on 44 magnetic insulators of 3d metals, HSE06 missed the measured gap, mostly an edge of absorption, by 0.7 eV on average, and was usually too wide.", "The remaining notes are on the crystal's structure and ground state.", "In our tests on five chlorides and bromides, the gap in r²SCAN with a U was up to 1.5 eV too narrow.", "With spin–orbit coupling a gap in r²SCAN+U+rVV10 is usually too narrow, so it needn't be nearer the real one than the gap without.", "r²SCAN+U+rVV10 can choose the wrong magnetic order, or give one to a crystal that really has none."], "caution": "Some of these results are doubtful; see the notes after them.", "structure": {"cell": {"a": 10.229, "b": 8.647, "c": 9.82, "beta": 107.84}, "sites": [["Cs", "2a", 0, 0, 0], ["Fe", "4i", 0.4073, 0, 0.7154], ["Au", "2c", 0, 0, 0.5], ["Br", "4i", 0.2342, 0, 0.4809], ["Br", "4i", 0.3123, 0, 0.9028], ["Br", "8j", 0.0469, 0.2829, 0.727]], "relaxed_in": "r²SCAN+U+rVV10 (U = 2.5 eV on Fe)", "starting_structure": "a calculated one from the Alexandria database"}, "values": {"refractive_index_at_long_wavelengths": 2.0, "electronic_permittivity": 3.99, "refractive_index_at_589_nm": 2.3, "refractive_index_at_589_nm_by_polarisation": {"nearly perpendicular to the ab plane": 2.15, "at 3° from a": 2.28, "along b": 2.46}, "birefringence_at_long_wavelengths": 0.12, "birefringence_at_589_nm": 0.316, "abbe_number": null, "onset_of_direct_absorption_at_1_per_μm_eV": 2.22, "onset_above_band_gap_eV": 0.07, "onset_of_direct_absorption_at_10_per_μm_eV": 2.37, "direct_absorption_at_589_nm_per_μm": 0, "efficiency_of_an_ideal_solar_cell_0.5_μm_thick_by_direct_absorption_percent": 17.6}, "ground_state": {"method": "r²SCAN+U+rVV10", "program": "dft", "energy_above_hull_meV_per_atom": 103, "magnetic_order": "antiferromagnetic"}, "notes_on_the_results": {"notes": ["Every transition is moved up by 0.81 eV, which makes the least direct gap 2.17 eV, as in HSE06. That is also its band gap, to within 0.02 eV.", "The transition across r²SCAN+U+rVV10's least direct gap is forbidden or nearly so: its Kane energy 2|p|²/m is under 0.01 eV. No transition at that point up to 3.0 eV higher has a mean Kane energy of 1 eV.", "Some polarisation reaches 1 per μm at 2.20 eV, and at 2.29 eV all of them do, a spread of 0.08 eV. The first polarisation lies along b and the last at 25° from c, 90° apart.", "Up to 9 eV, the mean ε₂, smoothed by 0.1 eV, has 5 peaks, of which the lowest in energy and the most prominent are 2.9 at 2.5 eV, 2.9 at 3.5 eV, 2.3 at 6.5 eV and 3.5 at 8.2 eV.", "The mean index rises by 0.0342 from 656 to 486 nm, for an Abbe number of 38.3, which doesn't count, since the crystal absorbs at or near those wavelengths.", "Sunlight (AM1.5G) offers 11.4 mA/cm² above the band gap of 2.15 eV, of which a film 500 nm thick on a mirror, with no reflection at its front, absorbs 10.3. With only the radiative loss of a perfect absorber with that gap, a film's efficiency would be 17.6%.", "Spin–orbit coupling, which is left out, narrows the band gap by an estimated 0.10 eV, and may move the onsets by as much. The absorption at 589 nm could then be much stronger."]}, "run_times": {"this_property": ["HSE06 single point with band energies (24 atoms, 12 k-points, bands at 7 k-points, spin-polarised): 62 s on 32 vCPUs (Intel Xeon).", "r²SCAN+U+rVV10 single point with independent-particle optics (24 atoms, 60 k-points, 30-point k-mesh for the optics, 277 bands, k·p interpolation between the k-points, spin-polarised): 4.2 min on 16 vCPUs (Intel Xeon).", "r²SCAN+U+rVV10 single point with independent-particle optics (24 atoms, 60 k-points, 1 k-point for the optics, 60 empty bands, spin-polarised): 62 s on 16 vCPUs (AMD EPYC).", "Together these used 1.9 vCPU-hours."]}}